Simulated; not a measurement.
{"material": "amorphous Si₅₃Mg₃₉La₈ oxynitride with 15% N", "nominal_atomic_percent": {"La": 3.25, "Mg": 15.85, "N": 8.9, "O": 50.45, "Si": 21.54}, "how_its_cells_were_made": "The learned potential PET-MAD-S 1.6 cooled 6 melts of about 100 atoms (starting temperature 3700 to 4000 K) at 82 to 89 K/ps, with its pressure corrected to DFT's, to 45% of their starting temperature, and then to 300 K in a few ps. VASP, in r²SCAN+rVV10 without spin, then relaxed each glass's atoms and volume at 0 K. Springs kept the hot anions from pairing. So fast a quench leaves more disorder than a real glass has, and the composition may really crystallise or unmix.", "cell": "Number 2 of 6. One cell's values scatter about the glass's.", "atoms_in_the_cell": {"La": 3, "Mg": 16, "N": 9, "O": 51, "Si": 22}, "structure": {"method": "A learned potential's quench, last relaxed in r²SCAN+rVV10 by our DFT code.", "cubic_cell_side_angstrom": 10.643, "positions_angstrom": {"La": [[0.58, 9.64, 9.81], [3.68, 5.29, 9.37], [4.78, 1.6, 0.3]], "Mg": [[0.47, 0.71, 3.31], [10.29, 5.13, 5.52], [2.22, 10.54, 7.27], [4.7, 3.93, 3.12], [1.67, 2.45, 8.75], [8.69, 2.1, 4.72], [7.12, 5.06, 9.52], [6.18, 9.51, 5.96], [7.12, 6.78, 5.91], [4.98, 7.64, 3.54], [9.63, 0.8, 7.3], [10.41, 5.9, 8.84], [3.71, 1.19, 4.52], [2.48, 7.91, 1.6], [5.98, 8.97, 1.13], [4.08, 5.44, 5.64]], "N": [[8.58, 5.91, 4.96], [9.83, 8.66, 6.55], [0.44, 3.71, 1.21], [5.93, 2.47, 7.02], [8.81, 4.73, 2.48], [4.43, 3.36, 5.2], [4.69, 8.7, 8.3], [6.25, 5.59, 3.22], [7.27, 7.93, 7.53]], "O": [[7.29, 5.96, 0.69], [5.2, 7.71, 5.65], [9.5, 10.4, 2.23], [0.68, 0.82, 8.16], [10.18, 8.88, 3.95], [10.07, 2.41, 3.4], [1.69, 5.99, 1.93], [4.6, 9.94, 0.21], [5.57, 0.42, 4.95], [3.41, 3.4, 7.96], [1.52, 8.68, 7.77], [5.05, 7.25, 1.49], [0.6, 8.61, 1.49], [8.72, 2.3, 1.22], [3.57, 5.7, 3.76], [3.43, 6.52, 7.15], [8.63, 4.91, 8.36], [0.41, 6.25, 7.03], [1.6, 1.23, 1.78], [3.36, 9.25, 6.03], [1.09, 4.79, 4.34], [9.03, 0.14, 10.57], [7.52, 0.98, 3.08], [5.76, 6.44, 9.29], [0.17, 3.68, 8.6], [9.36, 0.37, 5.38], [1.94, 10.6, 4.43], [8.42, 2.25, 8.26], [6.92, 8.84, 9.98], [3.28, 1.3, 6.47], [6.93, 0.21, 0.79], [3.16, 8.48, 3.36], [1.5, 5.63, 9.99], [4.91, 1.46, 2.71], [2.93, 0.05, 9.14], [6.49, 0.76, 9.07], [1.44, 7.89, 5.24], [2.72, 8.28, 10.31], [7.21, 3.47, 4.57], [2.72, 3.59, 2.54], [9.94, 5.97, 0.43], [2.68, 2.84, 10.59], [7.67, 8.96, 4.94], [6.25, 3.28, 9.58], [5.98, 5.15, 6.32], [8.77, 7.68, 2.0], [9.7, 7.83, 9.07], [8.51, 10.09, 8.34], [9.57, 3.25, 6.27], [5.82, 9.47, 2.95], [4.95, 4.59, 1.04]], "Si": [[0.76, 5.3, 0.73], [2.4, 9.05, 4.64], [9.18, 9.37, 5.15], [6.07, 3.65, 5.76], [9.92, 8.8, 2.36], [2.18, 5.05, 3.27], [6.18, 7.92, 8.77], [8.8, 8.49, 7.89], [7.62, 10.39, 9.8], [1.84, 2.74, 1.36], [8.35, 0.74, 1.52], [7.76, 5.05, 3.88], [3.72, 9.36, 9.63], [0.68, 7.8, 6.69], [4.05, 7.97, 6.85], [8.72, 6.11, 1.5], [5.84, 5.83, 1.6], [9.67, 3.3, 2.11], [6.78, 2.26, 8.45], [9.4, 3.58, 7.85], [6.02, 0.37, 3.39], [4.16, 2.59, 6.76]]}}, "density": {"method": "The volume that VASP's r²SCAN+rVV10 gave after the learned potential's quench.", "known_error": "It was 4% from the measured density (root mean square) in 45 oxide glasses and dense films.", "g_per_cm3": 3.26}, "thermal_conductivity": {"method": "Calculated by the harmonic theory of Allen and Feldman, in r²SCAN+rVV10 without spin, by our plane-wave PAW DFT code. That relaxed the cell's atoms again at its volume, to 0.003 eV/Å, and found its force constants by perturbation theory, at 500 eV and Γ. They were interpolated to 4×4×4 wavevectors, with the long-ranged forces of the Born charges. A mode's diffusivity sums its couplings to the others by the heat flux, and we gave that sum's delta function a Gaussian's standard deviation of 1.4 meV, which is four spacings of the lower half of the modes. The modes have Bose–Einstein statistics, and the structure is frozen at every temperature. Anharmonicity, the long free paths of sound waves, any electrons' heat and a film's interfaces are left out.", "known_error": "It usually reads low, and it failed its check on films. For about 55 bulk oxide glasses at room temperature, it gave a median 0.8 of the measured value, and 0.65 to 1.1 for eight in ten. About a quarter of those were measured as diffusivities, which we multiplied by our own heat capacities. For 19 oxide and nitride films the median was 0.8 too, but that range was 0.5 to 1.6, and it predicted the changes between one laboratory's films no better than assuming none. In–Zn and In–Ga–Zn oxides read 0.45 to 0.75, and no oxide of Hf or Zr could be checked. Other temperatures are nearly unchecked, and the cold values can be much lower still, as Si₃N₄'s was at 100 K.", "cautions": ["Some of these results are doubtful; see the notes after them."], "at_300_k_w_per_m_k": 1.03, "along_x_y_and_z_at_300_k_w_per_m_k": [0.983, 1.07, 1.03], "by_temperature_w_per_m_k": {"100 K": 0.479, "150 K": 0.691, "200 K": 0.841, "250 K": 0.948, "300 K": 1.03, "400 K": 1.13, "500 K": 1.19, "600 K": 1.23}, "notes_on_the_results": {"cautions": ["In this cell, some interpolated modes away from Γ are imaginary, and are left out."]}}, "dielectric_response": {"method": "Perturbation theory in r²SCAN+rVV10 by our DFT code, on a shifted 2×2×2 mesh, with the ions' part from the harmonic modes at Γ. One soft mode can dominate that part in a cell.", "known_error": "These weren't themselves checked against measurements. In 356 oxide cells both constants were a median 2% above those of a method in VASP, whose static constant erred by about 25% against measured oxides. That one was 1.6 to 1.8 times too high for five of nine films with much La or Zr, and only 0.4 to 0.6 of the four highest measured constants, those of Nb₂O₅, SrTa₂O₆, LaLuO₃ and a bismuth borate.", "electronic_dielectric_constant": 2.95, "static_dielectric_constant": 10.7, "mean_born_charges_e": {"La": 3.99, "Mg": 2.08, "N": -2.13, "O": -1.84, "Si": 3.08}}, "run_times": ["r²SCAN+rVV10 relaxation, perturbation theory with a field and Allen–Feldman sums in our DFT code (101 atoms): 476 s on 16 vCPUs (Intel Xeon)."]}